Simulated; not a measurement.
{"formula": "Tl4USe4", "space_group": "C2/m", "property": "band gap", "method": {"name": "HSE06, without phonons or spin–orbit coupling", "program": "dft", "known_error": "We have no test on such magnets, and in our tests on four magnetic dioxides of actinides HSE06 missed the measured gap by 0.3 eV on average."}, "notes": ["The least direct gap is taken within one spin.", "Spin–orbit coupling, which is left out, may narrow this gap.", "In our tests on 202 insulators with thallium, it took 0.15 eV off the gap in the median, and up to 1.0.", "HSE06 with spin–orbit coupling isn't set up here for magnets.", "Coordinates of k are in the reciprocal axes of the conventional cell.", "The remaining notes are on the crystal's structure and ground state.", "A partly filled 5f shell has several states in r²SCAN, and a calculation can end in one that is up to 0.1 eV per atom above the lowest, with another gap and another ranking of the magnetic orders.", "The ground state's moments on uranium are the spins alone, without the orbital moments that spin–orbit coupling brings. The real moments on uranium, and their order, may be quite different, or they may vanish.", "r²SCAN puts the filled 5f levels of uranium too high and the empty ones too low, so the real gap may be much wider than r²SCAN's.", "r²SCAN+rVV10 can choose the wrong magnetic order, or give one to a crystal that really has none."], "caution": "The crystal's structure or ground state is in some doubt; see the notes after the results.", "structure": {"cell": {"a": 14.103, "b": 4.273, "c": 10.572, "beta": 120.98}, "sites": [["Tl", "4i", 0.1875, 0, 0.76], ["Tl", "4i", 0.4211, 0, 0.5994], ["U", "2a", 0, 0, 0], ["Se", "4i", 0.1715, 0, 0.2955], ["Se", "4i", 0.3923, 0, 0.0603]], "relaxed_in": "r²SCAN+rVV10", "starting_structure": "a calculated one from the Alexandria database"}, "values": {"band_gap_eV": 1.71, "gap_type": "indirect", "valence_top_at": "Γ", "conduction_bottom_at": "zone-boundary point k = (0.5, 0.5, 0)", "least_direct_gap_eV": 2.06, "least_direct_gap_at": "Γ", "band_gap_with_spin_orbit_eV": null}, "ground_state": {"method": "r²SCAN+rVV10", "program": "dft", "energy_above_hull_meV_per_atom": 0, "band_gap_eV": 0.59, "magnetic_order": "ferromagnetic", "kind_of_order_is_decided_in_this_method": false}, "notes_on_the_results": {"notes": ["Both edges belong to the majority spin.", "The remaining notes are on the crystal's structure and ground state.", "The magnetic order is undecided, since the lowest states are too close to rank with confidence."]}, "run_times": {"this_property": ["HSE06 single point with band energies, 2 runs (9 atoms, 30 k-points, bands at 7 k-points, spin-polarised): 8.3 to 11 min each on 16 vCPUs (Intel Xeon).", "PBEsol+U single point, 2 runs (9 atoms, 10 k-points, spin-polarised): 15 to 39 s each on 4 vCPUs (Intel Xeon).", "PBEsol+U search for the lowest filling of the orbitals (9 atoms, 10 k-points, spin-polarised, light settings): 3.1 min on 4 vCPUs (Intel Xeon).", "Together these used 5.3 vCPU-hours."]}}